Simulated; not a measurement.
{"formula": "VRuGe", "space_group": "P-3m1", "property": "Mössbauer parameters", "of": {"nucleus": "99Ru"}, "method": {"name": "r²SCAN", "program": "dft", "known_error": "In our tests its isomer shifts missed 11 measured ones by 0.06 mm/s on average, of a range of 1.9."}, "notes": ["The parameters are for atoms at rest. Velocities are for the γ ray of 89.4 keV. The coupling is eQVzz, for the excited level's tabulated quadrupole moment Q of +231 mb (Stone, IAEA, INDC(NDS)-0833, 2021).", "The hyperfine field rests on the calculated magnetic order, leaves out its orbital and dipolar parts, which can be as large, and isn't given as a value. In our tests on two oxides, with parallel spins, it was 0.9 and 2.9 times the measured one.", "The isomer shift is against Ru metal, from the density at the nucleus by a straight line that is fitted to the measured shifts of 11 sites. Four of those are complex ions, which we calculated in salts of our own choice. We haven't compared this nucleus's calculated couplings with measured ones.", "The gradients are those of the magnetic state, whose order, uneven filling of the orbitals or slight distortion can give a site a gradient or an asymmetry that the structure's symmetry forbids.", "The remaining notes are on the crystal's structure and ground state.", "r²SCAN can give a metal moments that are too large, or that the real one lacks, and can choose the wrong order.", "r²SCAN's large moments on V made several metals' volumes over 5% too large in our tests."], "structure": {"cell": {"a": 4.286, "c": 5.147}, "sites": [["V", "1a", 0, 0, 0], ["V", "1b", 0, 0, 0.5], ["Ru", "2d", "1/3", "2/3", 0.1902], ["Ge", "2d", "1/3", "2/3", 0.6943]], "relaxed_in": "r²SCAN", "starting_structure": "a calculated one from the Alexandria database"}, "values": {"sites": {"Ru": {"isomer_shift_mm_per_s": -0.4, "quadrupole_coupling_mm_per_s": 0.16, "Vzz_1e21_V_per_m2": 2.02, "asymmetry": 0.0, "Vzz_axis": "along c (towards a neighbouring Ge)", "contact_hyperfine_field_T": null}}}, "ground_state": {"method": "r²SCAN", "program": "dft", "energy_above_hull_meV_per_atom": 72, "magnetic_order": "ferrimagnetic"}, "notes_on_the_results": {"notes": ["At Ru the calculation gives a contact hyperfine field of −7.9 T, counted as positive along the crystal's net spin moment.", "By Löwdin's projections, Ru's d orbitals hold 7.54 electrons, and dxy + dx²−y² − (dxz + dyz)/2 − dz² is −0.01, with z along the axis of Vzz. These counts move charge from anions to cations, so they compare only between sites with like neighbours, and to about 0.03 electron. A positive imbalance makes Vzz more positive, but uneven p orbitals, which aren't counted, often outweigh it.", "The remaining notes are on the crystal's structure and ground state.", "The crystal's relaxation began in space group C2/m with 6 atoms in the primitive cell, and ended within 0.03 Å of the higher symmetry of space group P-3m1."]}, "run_times": {"this_property": ["r²SCAN single point with electric field gradients, 2 runs (6 atoms, spin-polarised): 2.6 min (2,250 k-points) and 2.6 min (4,693 k-points) on 16 vCPUs (Intel Xeon).", "r²SCAN single point (6 atoms, 1,152 k-points, spin-polarised): 57 s on 16 vCPUs (Intel Xeon).", "Together these used 99 vCPU-minutes."]}}